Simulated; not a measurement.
{"formula": "YbAuIn", "space_group": "P-62m", "property": "dilute substitutional solute", "of": {"solute": "Cu"}, "method": {"name": "r²SCAN supercell, relaxed in a fixed cell and corrected for its strain", "program": "dft", "known_error": "In pure non-magnetic metals, plain r²SCAN missed 22 measured heats of solution by 0.13 eV on average and up to 0.5, 32 changes of volume by 0.6 Å³ and up to 3.8, with transition metals' the worst, and 18 bindings with a vacancy by 0.07 eV and up to 0.2, and all three heats at saturation were 0.3 to 0.7 eV too high; no compound was checked."}, "notes": ["One atom of Cu took the place of one of Au or In or Yb in a supercell of 54 atoms that repeats every 11.1 Å, and the atoms were relaxed in the fixed cell. Each of four unlike sites was calculated.", "An element's sites are numbered in the order in which the structure lists them.", "The values leave out spin–orbit coupling.", "The remaining notes are on the crystal's structure and ground state.", "r²SCAN binds trivalent Yb too weakly, by about 0.6 eV for each Yb atom beyond its usual error, and divalent YbCl₂ by 0.4, in our tests against measurement. It also puts Yb's filled 4f levels too high, which narrows the gap of a compound of divalent Yb or closes it."], "caution": "The crystal's structure or ground state is in some doubt; see the notes after the results.", "structure": {"cell": {"a": 7.733, "c": 3.998}, "sites": [["Yb", "3f", 0.4061, 0, 0], ["Au", "1a", 0, 0, 0], ["Au", "2d", "1/3", "2/3", 0.5], ["In", "3g", 0.7397, 0, 0.5]], "relaxed_in": "r²SCAN", "starting_structure": "a measured one from the Crystallography Open Database"}, "values": {"replaces": "Au", "site": ["Au", "1a", 0, 0, 0], "heat_of_solution_from_its_element_eV": -0.29, "chemical_potential_of_the_replaced_atom_for_that_heat_from_its_element_eV": -1.16, "heat_of_solution_at_saturation_eV": -0.2, "change_of_volume_Å3_per_solute_atom": -6.9}, "ground_state": {"method": "r²SCAN", "program": "dft", "energy_above_hull_meV_per_atom": 0, "magnetic_order": "none"}, "notes_on_the_results": {"notes": ["Its heat of solution on Au1 is −0.29 eV, counted from fcc Cu (space group Fm-3m), so dissolving it gives off heat. That is for the growth of the host that favours the solute most, with a chemical potential, counted from the element at 0 K, of −1.16 eV for Au, in equilibrium with solid YbIn from the Materials Project. The heat would be 0.18 eV on Au2, 0.46 eV on In and 1.05 eV on Yb, in the growth that favours each. So those differences needn't be site preferences. The Cu prefers the site of Au1 to that of In by 0.76 eV where the host is grown poorest in Au, the site of Au1 to that of In by 0.75 eV where it is poorest in In, and the site of Au1 to that of In by 0.35 eV where it is poorest in Yb. At saturation the heat on Au1 is −0.20 eV, with chemical potentials, counted from the elements at 0 K, of −0.09 eV for Cu and −1.16 eV for Au, in equilibrium with solid YbIn from the Materials Project and solid YbCu₄In from the Materials Project. With little or no cost even then, it may dissolve far beyond the dilute limit, or form a compound that isn't listed.", "With the Cu on Au1, relaxing moves the nearest atoms: 6 In by 0.11 Å inwards; 3 Yb by 0.01 Å outwards. The Cu stays on the site, and as nearest neighbours has 6 In at 2.72 Å and 3 Yb at 3.16 Å. By the cell's stress and the host's bulk modulus, each atom of Cu would shrink the crystal by 6.9 Å³, or 30% of a mean atom's volume. The Cu has next to no moment.", "On Au2 the Cu would change the volume by −4.7 Å³, and has 3 In at 2.79 Å and 6 Yb at 3.08 Å. On In it would change the volume by −8.9 Å³, and has 4 Au at 2.77 to 2.80 Å and 2 Yb at 3.14 Å. On Yb it would change the volume by −6.2 Å³, ends 0.98 Å off the site, and has 3 Au at 2.71 to 2.82 Å, 3 In at 2.74 to 2.99 Å and 1 Yb at 3.12 Å.", "No site between the atoms was calculated. Each cell was relaxed again after the Cu had been pushed 0.3 Å off its place, so that no symmetry could hold it. That gained no more than 0.02 eV. A lower form may still have been missed. Zero-point motion and the entropy of vibrations are left out.", "The remaining notes are on the crystal's structure and ground state.", "Learned potentials relaxed some other structures of this formula and put them higher, and DFT didn't calculate them, so one may still be lower.", "Spin–orbit coupling takes the ground state's density of states at the Fermi level from 0.95 to 1.69 per eV per atom. So large a change may come from a sharp peak, and is then unreliable."]}, "run_times": {"this_property": ["Choice of a supercell: 2 s on 16 vCPUs (Intel Xeon).", "r²SCAN single point, 11 runs: from 49 s (9 atoms, 1,050 k-points) to 8.2 min (54 atoms, 175 k-points) on 16 vCPUs, summing to 29 min.", "r²SCAN relaxation in a fixed cell, 12 runs (54 atoms, 3×3×3 k-mesh): from 35 s (4 steps) to 4.9 min (5 steps) on 16 vCPUs, summing to 24 min.", "Together these used 14 vCPU-hours.", "Its runs, timed or not, include those on the perfect crystal, but not any shared ones behind its elements' energies and its competing phases."]}}